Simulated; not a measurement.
{"formula": "Cs3RbAu6S5", "space_group": "P31m", "property": "band gap", "method": {"name": "HSE06, without phonons or spin–orbit coupling, but for the values that name the coupling", "program": "dft", "known_error": "In our tests on 150 semiconductors to which it gave 1 to 4 eV, HSE06 missed the measured gap by 0.3 eV on average, and was up to about 1 eV too narrow in ionic ones."}, "notes": ["HSE06's band edges were sought on its k-mesh, at points where the ground state's bands lie at or near their edges, and where its own levels pointed to a narrower gap. So a place that symmetry doesn't fix is usually taken from those bands, and is only rough.", "The change that spin–orbit coupling makes to the gap is from HSE06 made self-consistent with it.", "In our tests on 16 gaps under 4 eV, HSE06 with the coupling was 0.2 eV narrower than measured on average, and it can be 1 eV narrower in an ionic crystal.", "Coordinates of k are in the reciprocal axes of the conventional cell."], "structure": {"cell": {"a": 10.279, "c": 5.075}, "sites": [["Cs", "3c", 0.4018, 0, 0], ["Rb", "1a", 0, 0, 0.2799], ["Au", "6d", 0.1702, 0.7211, 0.5214], ["S", "2b", "1/3", "2/3", 0.2966], ["S", "3c", 0.7626, 0, 0.75]], "relaxed_in": "r²SCAN+rVV10", "starting_structure": "a calculated one, made by putting other elements into a structure from the Materials Project or the Crystallography Open Database and relaxing it with the learned potential PET-OMat"}, "values": {"band_gap_eV": 3.08, "gap_type": "indirect", "valence_top_at": "M", "conduction_bottom_at": "near k = (0.64, −0.32, 0.02)", "least_direct_gap_eV": 3.12, "least_direct_gap_at": "near k = (0.64, −0.32, 0.02)", "band_gap_with_spin_orbit_eV": 2.99, "least_direct_gap_with_spin_orbit_eV": 3.03}, "ground_state": {"method": "r²SCAN+rVV10", "program": "dft", "energy_above_hull_meV_per_atom": 8, "band_gap_eV": 2.45, "band_gap_with_spin_orbit_eV": 2.36, "magnetic_order": "none"}, "notes_on_the_results": {"notes": ["At their nearest, the two edges' k-points lie 0.20 Å⁻¹ apart."]}, "run_times": {"this_property": ["HSE06 single point with band energies, 2 runs (15 atoms, bands at 1 k-point): 24 s (16 k-points) and 25 s (24 k-points) on 16 vCPUs (AMD EPYC).", "HSE06+SOC single point with band energies (15 atoms, 16 k-points, bands at 1 k-point): 4.7 min on 32 vCPUs (Intel Xeon).", "Together these used 2.7 vCPU-hours."]}}